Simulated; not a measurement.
{"formula": "C14H14N12O6Zn", "space_group": "P-1", "property": "doping limits", "method": {"name": "r²SCAN+rVV10 supercells of the charged native defects, at one k-point, corrected for their size, and set against HSE06's band edges", "program": "VASP 6.6.1, with our DFT code for the band edges and the permittivity, and pydefect 0.10.1 for the correction", "known_error": "Where two crystals' limits differed by 0.75 eV or more, the one with the lower value had reached the higher measured carrier density in 26 of 26 p-type pairs, mostly against three oxides, and 36 of 47 n-type ones, and in wide gaps the limits can be too hopeful by 0.7 eV or more."}, "notes": ["A limit is the Fermi level at which the first of these native defects costs nothing, and says nothing of whether a dopant dissolves or is shallow.", "The remaining notes are on the crystal's structure and ground state.", "The gap in r²SCAN+rVV10 is typically 20 to 30% too narrow, by our tests."], "structure": {"cell": {"a": 7.336, "b": 7.934, "c": 8.598, "alpha": 90.79, "beta": 95.72, "gamma": 115.65}, "sites": [["Zn", "1a", 0, 0, 0], ["C", "2i", 0.1553, 0.2563, 0.4936], ["C", "2i", 0.1636, 0.8841, 0.7275], ["C", "2i", 0.1699, 0.7959, 0.5887], ["C", "2i", 0.1616, 0.164, 0.3561], ["C", "2i", 0.1993, 0.5989, 0.1982], ["C", "2i", 0.2153, 0.7873, 0.1438], ["C", "2i", 0.3308, 0.3354, 0.6133], ["O", "2i", 0.0553, 0.7741, 0.0635], ["O", "2i", 0.3107, 0.1684, 0.0032], ["O", "2i", 0.3739, 0.9328, 0.1838], ["N", "2i", 0.0106, 0.723, 0.4793], ["N", "2i", 0.0029, 0.0973, 0.245], ["N", "2i", 0.3517, 0.4566, 0.7333], ["N", "2i", 0.3931, 0.6037, 0.2583], ["N", "2i", 0.4735, 0.5074, 0.1868], ["N", "2i", 0.491, 0.2967, 0.6158], ["H", "2i", 0.0993, 0.5625, 0.2908], ["H", "2i", 0.1335, 0.4911, 0.1021], ["H", "2i", 0.2944, 0.9428, 0.8153], ["H", "2i", 0.2948, 0.1446, 0.3349], ["H", "2i", 0.3067, 0.7837, 0.5658], ["H", "2i", 0.359, 0.2957, 1.0497], ["H", "2i", 0.3649, 0.1005, 0.0764]], "relaxed_in": "r²SCAN+rVV10", "starting_structure": "a measured one from the Crystallography Open Database"}, "values": {"host_band_gap_eV": 4.14, "p_type_limit_above_valence_band_eV": null, "n_type_limit_below_conduction_band_eV": null, "growth_for_these_limits": "the only one that competing phases leave", "are_only_lower_bounds": true}, "ground_state": {"method": "r²SCAN+rVV10", "program": "our DFT code", "energy_above_hull_meV_per_atom": 254, "magnetic_order": "none"}, "notes_on_the_results": {"notes": ["The limits are from vacancies of Zn, C, O, N and H; the vacancies of whole C₇N₆H₅O₂ and H₂O groups; interstitial Zn, C, O, N and H; the antisites Zn on C, Zn on O, Zn on N, Zn on H, C on Zn, C on O, C on N, C on H, O on Zn, O on C, O on N, O on H, N on Zn, N on C, N on O, N on H, H on Zn, H on C, H on O and H on N. Of the sites of C, N and H, only three each were calculated. Net charges are in brackets, with any spin. The elements' usual charges are no guide here, so each is taken with its electrons paired at growing charges of both signs, up to one that is too great for it, and beyond 4 only as far as its ions' full charges lead. Unpaired electrons are tried where one of those states has a level for them. A listed state needn't be the defect's stable one anywhere in the gap, and at a high charge may include carriers that the host traps beside it. A defect that rebuilds its bonds in a way that wasn't calculated may cost less, which would make a limit too hopeful. No group was calculated as an interstitial. The supercell has 141 atoms, and its images lie 11.2 Å apart. There, at one mean-value k-point, away from Γ, VASP relaxed 627 defect structures with PBEsol, and then, with r²SCAN+rVV10, each defect's best at each charge that it held. A relaxation stops, often at its first step in the second functional, once it is predicted to gain under 4 meV more in the first or 8 meV in the second, and that gain is counted. One that runs out of steps may have up to 50 meV left. The size correction (after Kumagai and Oba) uses a static permittivity of 3.0 to 4.7 by axis.", "Aligned by the mean electrostatic potential, HSE06's valence-band top lies 0.68 eV below r²SCAN+rVV10's, and its conduction-band bottom 0.49 eV above r²SCAN+rVV10's, whose gap is 2.98 eV with the supercell's settings. HSE06 can make a gap this wide too narrow, and both limits too hopeful. In our tests the limits were up to 0.7 eV too hopeful in main-group oxides and nitrides, and the gaps fell shortest in salts, while those of titanates and a tantalate were about right. The chemical potentials are bounded by the crystal's competing phases, calculated in our DFT code with r²SCAN+rVV10 at 0 K, and by H₂, N₂ and O₂ at 1000 K and 1 bar, with free energies from CODATA and the NIST-JANAF tables. Any lower form of its own formula is ignored. These energies put the crystal 250 meV per atom above its competing phases of other formulas, so it is taken as level with them, which narrows the chemical potentials' range or fixes them. No growth is in equilibrium with so unstable a crystal. Its own atoms' chemical potentials are on average 0.25 eV higher than those that are used, and one element's may be many times that, which could shift a limit either way.", "p-type limit: not settled, since a calculation gave no energy for the H₂O vacancy (2+) and C on Zn (4+), the atoms didn't settle around the C₇N₆H₅O₂ vacancy (+) and one form of N on O (+) and the whole cell rearranged around one form of Zn on C (2+), which might pin first. The structures that did settle put it at 1.68 eV or more, counted from the valence-band top into the gap. With the Fermi level at that value, N on C (+) costs nothing. This is with chemical potentials, counted from the elements at 0 K, of −1.25 eV for Zn, 0.00 eV for C, −2.29 eV for O, 0.00 eV for N and −0.58 eV for H, in equilibrium with elemental C, solid C₃H₆N₆, solid ZnCO₃ from the Materials Project and solid NH₄CH₂O₂N from the Materials Project. By these energies the crystal can't form from H₂, N₂ and O₂ at 1000 K and 1 bar (−0.71 eV for H, −1.03 eV for N and −1.10 eV for O).", "In that growth, with the Fermi level at the valence-band top, the formation energies, in the order in which the donors would pin it, are −1.68 eV for N on C (+), −1.64 eV for interstitial H (+), −1.99 eV for interstitial Zn (2+), −0.87 eV for N on O (+), −0.78 eV for Zn on H (+), −1.49 eV for the O vacancy (2+), −0.73 eV for H on O (+), −0.80 eV for Zn on O (2+), −0.61 eV for Zn on C (2+), −0.26 eV for interstitial Zn (+, spin 1/2), 0.23 eV for Zn on N (2+, spin 1/2), 0.23 eV for Zn on N (+), 0.66 eV for interstitial C (2+), 0.71 eV for the C vacancy (2+), 0.42 eV for the O vacancy (+, spin 1/2), 0.51 eV for O on N (+), 0.53 eV for C on N (+), 0.60 eV for the C vacancy (+, spin 1/2), 0.78 eV for the H vacancy (+), 1.15 eV for Zn on O (+, spin 1/2), 1.90 eV for interstitial N (+), 1.98 eV for C on H (+), 2.29 eV for the N vacancy (+), 2.51 eV for interstitial C (+, spin 1/2), 2.95 eV for O on H (+) and 4.65 eV for H on Zn (+, spin 1). Where a defect costs more at a greater charge, by these energies it never takes that charge with the Fermi level in the gap. For the Zn vacancy (2+), a lower form of the N vacancy (+), Zn on C (+), Zn on O (4+), Zn on N (3+), C on Zn (2+), C on O (2+), a lower form of C on N (+), a lower form of C on H (+), C on H (3+), O on C (2+), a lower form of O on H (+), N on Zn (+), N on H (2+), H on C (+) and a lower form of H on O (+) there is only a rough estimate from PBEsol, by which each would pin the Fermi level later. N on C (+) has 1 H at 1.03 Å, where C had 2 H at 1.09 Å (of which 1 H is now 2.21 Å away), and one H atom has moved 1.4 Å away from the defect's site.", "n-type limit: not settled, since a calculation gave no energy for interstitial N (3−), which might pin first. The structures that did settle put it at 1.41 eV or more, counted from the conduction-band bottom into the gap. With the Fermi level at that value, C on N (−) costs nothing. This is in the same growth.", "In that growth, with the Fermi level at the conduction-band bottom, the formation energies, in the order in which the acceptors would pin it, are −1.41 eV for C on N (−), −0.31 eV for O on H (−), 0.03 eV for the N vacancy (−), 0.19 eV for the H vacancy (−), 0.27 eV for interstitial H (−), 0.64 eV for N on C (−), 1.31 eV for the Zn vacancy (2−), 0.67 eV for N on O (−), 0.73 eV for H on Zn (−), 0.87 eV for H on C (−), 2.50 eV for N on H (2−), 1.38 eV for Zn on H (−), 1.48 eV for N on H (−, spin 1/2), 3.01 eV for O on C (2−), 3.14 eV for Zn on C (2−), 3.31 eV for the C vacancy (2−), 3.40 eV for H on N (2−), 1.77 eV for the C vacancy (−, spin 1/2), 3.59 eV for interstitial Zn (2−), 1.85 eV for O on N (−), 1.88 eV for H on N (−, spin 1/2), 2.02 eV for O on C (−, spin 1/2), 2.03 eV for interstitial O (−, spin 1/2), 2.11 eV for interstitial Zn (−, spin 1/2), 2.16 eV for interstitial N (−), 2.33 eV for C on H (−), 2.58 eV for Zn on C (−, spin 1/2), 5.48 eV for C on O (2−), 2.78 eV for Zn on N (−), 5.57 eV for interstitial C (2−), 5.62 eV for O on Zn (2−), 3.08 eV for the Zn vacancy (−, spin 1/2), 3.60 eV for C on O (−, spin 1/2), 4.53 eV for interstitial C (−, spin 1/2) and 6.06 eV for O on Zn (−, spin 1/2). Where a defect costs more at a greater charge, by these energies it never takes that charge with the Fermi level in the gap. For a lower form of the C vacancy (2−), a lower form of interstitial C (2−), a lower form of interstitial N (−), C on Zn (2−), N on Zn (−) and a lower form of H on C (−) there is only a rough estimate from PBEsol, by which each would pin the Fermi level later. C on N (−) has 2 N at 1.35 Å and 1 C at 1.48 Å, where N had 2 N at 1.32 Å and 1 C at 1.45 Å.", "The Zn vacancy (4+), the Zn vacancy (3+), the C vacancy (4+), the C vacancy (3+), the O vacancy (4+), the O vacancy (3+), the N vacancy (3+), the N vacancy (2+), the H vacancy (3+), the H vacancy (2+), the C₇N₆H₅O₂ vacancy (3+), the C₇N₆H₅O₂ vacancy (2+), the H₂O vacancy (4+), the H₂O vacancy (3+), interstitial Zn (4+), interstitial Zn (3+), interstitial C (4+), interstitial C (3+), interstitial O (2+), interstitial O (+), interstitial N (3+), interstitial N (2+), interstitial H (3+), interstitial H (2+), Zn on C (4+), Zn on N (5+), Zn on N (4+), Zn on H (3+), Zn on H (2+), C on O (4+), C on O (3+), C on N (3+), C on N (2+), O on Zn (2+), O on C (4+), O on C (3+), O on N (3+), O on N (2+), O on H (3+), O on H (2+), N on Zn (3+), N on Zn (2+), N on C (3+), N on C (2+), N on O (3+), N on O (2+), N on H (4+), N on H (3+), H on Zn (3+), H on Zn (2+), H on C (3+), H on C (2+), H on O (3+), H on O (2+), H on N (2+) and H on N (+) are left out, since each doesn't hold that charge here, and takes electrons from the valence band or from distant atoms. The Zn vacancy (4−), the Zn vacancy (3−), the C vacancy (4−), the C vacancy (3−), the O vacancy (2−), the O vacancy (−), the N vacancy (3−), the N vacancy (2−), the H vacancy (3−), the C₇N₆H₅O₂ vacancy (−), the H₂O vacancy (2−), the H₂O vacancy (−), interstitial Zn (4−), interstitial C (4−), interstitial C (3−), interstitial O (2−), interstitial H (3−), interstitial H (2−), Zn on C (4−), Zn on O (2−), Zn on O (−), Zn on N (3−), Zn on N (2−), Zn on H (3−), Zn on H (2−), C on Zn (4−), C on Zn (3−), C on O (4−), C on N (3−), C on N (2−), C on H (3−), C on H (2−), O on Zn (4−), O on Zn (3−), O on C (4−), O on N (3−), O on N (2−), O on H (3−), O on H (2−), N on Zn (3−), N on Zn (2−), N on C (3−), N on C (2−), N on O (3−), N on O (2−), N on H (4−), H on Zn (3−), H on Zn (2−), H on C (3−), H on C (2−), H on O (−), H on N (4−) and H on N (3−) are left out, since each doesn't hold that charge here, and gives electrons to the conduction band or to distant atoms. Zn on C (3+), O on Zn (+), the H vacancy (2−), interstitial Zn (3−), Zn on C (3−), C on O (3−), O on C (3−) and N on H (3−) are left out, since each gave no energy, so a limit may in truth lie deeper in the gap. Whether a defect holds a charge was tested only in PBEsol or r²SCAN, so a state that is left out might be held with the Fermi level between r²SCAN's band edge and HSE06's. One of the runs for each of the O vacancy (4+), interstitial C (2+), interstitial C (4+), interstitial H (3+), Zn on C (4+), Zn on N (3+), C on O (2+), C on H (3+), O on Zn (2+), O on C (2+), O on C (4+), O on H (3+), N on Zn (3+), N on C (3+), N on O (+), N on O (3+), N on H (2+), H on Zn (+, spin 1), H on C (3+), H on N (2+), the C vacancy (2−), the N vacancy (3−), interstitial Zn (2−), interstitial C (2−), interstitial O (2−), Zn on C (2−), Zn on N (−), Zn on N (3−), C on Zn (2−), O on Zn (2−), O on C (2−), O on N (−), N on Zn (3−), N on H (2−), H on Zn (3−), H on C (−) and H on N (2−) gave no usable energy, so a cheaper form may have been missed. A hole or an electron in a wide orbital that is made of a band's own states is taken to move with that band's edge from r²SCAN to HSE06. The formation energies above include that change, which is 1.35 eV for the N vacancy (+), 1.35 eV for O on H (+), 1.35 eV for H on Zn (+, spin 1), 0.97 eV for the C vacancy (2−), 0.97 eV for interstitial Zn (2−), 0.97 eV for C on O (2−) and 0.97 eV for H on N (2−).", "The remaining notes are on the crystal's structure and ground state.", "Its volume ends 7% smaller than in the measured structure from which it began. The calculation leaves out thermal and zero-point expansion."]}, "run_times": {"this_property": ["Our DFT code, r²SCAN single point, 2 runs (47 atoms): 8 s (3×3×3 k-mesh) and 25 s (100 k-points) on 16 vCPUs (AMD EPYC).", "Our DFT code, r²SCAN single point with band energies, 3 runs (47 atoms, 3×3×3 k-mesh): from 10 s (bands at 15 k-points) to 32 s (bands at 108 k-points) on 16 vCPUs (AMD EPYC), summing to 63 s.", "Our DFT code, HSE06 single point with band energies (47 atoms, 18 k-points, bands at 4 k-points): 4.7 min on 16 vCPUs (Intel Xeon).", "Our DFT code, r²SCAN single point with band energies (47 atoms, 48 k-points, bands at 4 k-points): 6 s on 16 vCPUs (AMD EPYC).", "Our DFT code, r²SCAN DFPT Γ-point phonons, permittivity and Born charges with their ground state (47 atoms, 3×3×3 k-mesh, further k-points of its own for the field's response): 2.8 min on 16 vCPUs (Intel Xeon).", "pydefect, finite-size charge corrections, 632 runs: 2 to 5 s each on 4 vCPUs, summing to 26 min.", "Our DFT code, r²SCAN DFPT permittivity and Born charges with their ground state (47 atoms, 3×3×3 k-mesh, further k-points of its own for the field's response): 12 s on 16 vCPUs (AMD EPYC).", "Our DFT code, RPA@r²SCAN dielectric matrix at one q-point with its ground state (47 atoms, 2 k-points, 1,869 empty bands, 150 eV screening cutoff): 2.2 min on 16 vCPUs (Intel Xeon).", "Our DFT code, DD-RSH-CAM single point (47 atoms, 3×3×3 k-mesh): 5.0 min on 32 vCPUs (Intel Xeon).", "Our DFT code, DD-RSH-CAM's screened stand-in single point with band energies (47 atoms, 3×3×3 k-mesh, bands at 4 k-points): 6.4 min on 32 vCPUs (Intel Xeon).", "Its runs, timed or not, include those on the perfect crystal, and any on an element, but not those behind its hull of competing phases."]}}